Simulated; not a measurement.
{"formula": "CsCaCl3", "space_group": "Pm-3m", "property": "relaxed structure and ground state", "method": {"name": "revPBE", "program": "dft", "in_general": "The crystal is relaxed with density functional theory in a plane-wave PAW code, using revPBE, a GGA functional, with spin. DFT starts from a learned potential's guess (PET-MAD or PET-OMat) where that lies near the starting structure, and from the starting structure too where the guess goes far. A few collinear magnetic orders are tried wherever a moment survives, and the relaxation keeps the starting symmetry unless such an order lowers it. All this is at 0 K, for perfectly ordered crystals, without zero-point energy, spin–orbit coupling, a Hubbard U or long-range dispersion forces."}, "structure": {"cell": {"a": 5.573}, "sites": [["Cs", "1a", 0, 0, 0], ["Ca", "1b", 0.5, 0.5, 0.5], ["Cl", "3c", 0, 0.5, 0.5]], "relaxed_in": "revPBE", "starting_structure": "the ideal cubic perovskite, at the Materials Project's calculated volume", "before_relaxation": {"space_group": "Pm-3m", "cell": {"a": 5.418}, "sites": [["Cs", "1a", 0, 0, 0], ["Ca", "1b", 0.5, 0.5, 0.5], ["Cl", "3c", 0, 0.5, 0.5]]}}, "values": {"volume_Å3_per_atom": 34.62, "density_g_per_cm3": 2.68, "formation_energy_eV_per_atom": -2.248, "band_gap_eV": 5.41, "least_direct_gap_eV": 5.63, "magnetic_order": "none"}, "notes_on_the_results": {"notes": ["Relaxed CsCaCl₃: space group Pm-3m, 5 atoms in the primitive cell, 34.62 Å³ per atom, 2.68 g/cm³", "Neighbours: Cs has 12 Cl at 3.94 Å [CsCl₁₂ cuboctahedron]. Ca has 6 Cl at 2.79 Å [CaCl₆ octahedron]. Cl has 2 Ca at 2.79 Å (180° apart) and 4 Cs at 3.94 Å.", "Formation energy: −2.248 eV per atom, from bcc Cs (space group Im-3m), fcc Ca (space group Fm-3m) and Cl₂ molecules.", "Magnetism: no moments survive from a start with parallel spins.", "Band gap (revPBE): 5.41 eV, indirect, from R to Γ. The least direct gap is 5.63 eV, at Γ."]}, "run_times": {"this_calculation": ["The learned potential PET-MAD, first guess at the structure, which DFT may not use (5 atoms): 10 s on 4 vCPUs (AMD EPYC).", "revPBE single point (5 atoms, 54 k-points, spin-polarised): 4 s on 4 vCPUs (AMD EPYC).", "revPBE relaxation, 3 runs (5 atoms): from 8 s (54 k-points, 2 steps) to 12 s (54 k-points, 5 steps) on 4 vCPUs (AMD EPYC), summing to 30 s.", "revPBE single point with band energies, 2 runs (5 atoms, 54 k-points): 8 s (bands at 36 k-points) and 8 s (bands at 10 k-points) on 4 vCPUs.", "Together these used 4.0 vCPU-minutes."]}}